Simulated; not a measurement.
{"series": "Fluorite oxides with 2 Sc on cation sites and 1 anion vacancy, in a cell of 32 formula units, as a (001) film at -3% strain", "what_changes": "the host", "about": "These values are gathered from the members' own records, and the series may have further members that aren't given here. A pair of members is compared in the methods that have both. The methods disagree on it if two put it in opposite orders, each by more than any stated margin, and it's otherwise too close to tell if one is within that margin. Signs are counted likewise. A percentage is null where the mean size is within the margin. Agreement between methods doesn't show that they're right.", "quantities": [{"quantity": "the monoclinic (P2₁/c) phase's energy over that of the polar phase in the film's named orientation, in meV per formula unit", "methods_and_checks": ["DFT, from structures that the learned potential PET-MAD proposed. Each semilocal functional has its own relaxations, and any other method is a single point on those of r²SCAN+rVV10. A film is a bulk cell, strained from its own composition's stress-free polar phase. This phase takes its lowest orientation on that plane in r²SCAN+rVV10, while the polar one that it's set against isn't turned. The other methods mostly keep that orientation, which needn't be their lowest. The nearest checks against measurements follow, for r²SCAN+rVV10. The tetragonal phase's energy over the monoclinic's at 0 K, against the heats of that change in hot HfO2 and ZrO2: 28% too high on 2 values (mark 30%); the change is 98% off. This missed our marks. Whether the dopants with which one lab found a high remanent polarisation (Y, La, Sr, Ba, Nd, Sm and Er) favour polar over monoclinic HfO2, at 6.25%, more than those with a low one (Al, Ga, In, Mg, Co and Ni): 42 of 42 pairs go the right way. This met our marks. The order within either group wasn't tested. Which way HfO2's phases move with more Y, Sr, Ba, Mg or Ce, against experiment: 5 of 6 go the right way. This met our marks. The wrong one is Mg's."], "members": [{"member": "Hf0.5Zr0.5O2", "r²SCAN+rVV10": -28.6, "r²SCAN": -44.2, "PBEsol": -42.9, "LDA": -29.9, "HSE06": -50.2}, {"member": "HfO2", "r²SCAN+rVV10": -35.4, "r²SCAN": -51.0, "PBEsol": -48.8, "LDA": -37.6, "HSE06": -55.1}, {"member": "ZrO2", "r²SCAN+rVV10": -24.2, "r²SCAN": -39.3, "PBEsol": -38.5, "LDA": -24.3, "HSE06": -46.5}], "agreement": {"margin": 2.0, "all methods": {"on_each_member's_sign": {"agree": 3, "disagree": 0}, "on_each_pair's_order": {"agree": 3, "disagree": 0}}, "r²SCAN against r²SCAN+rVV10": {"on_each_member's_sign": {"agree": 3, "disagree": 0}, "on_each_pair's_order": {"agree": 3, "disagree": 0}, "mean_difference": -15.4, "mean_absolute_difference_as_percent_of_the_mean_size": 52.5, "mean_absolute_difference_in_changes_between_members_as_percent_of_their_mean_size": 4.5}, "PBEsol against r²SCAN+rVV10": {"on_each_member's_sign": {"agree": 3, "disagree": 0}, "on_each_pair's_order": {"agree": 3, "disagree": 0}, "mean_difference": -14.0, "mean_absolute_difference_as_percent_of_the_mean_size": 47.6, "mean_absolute_difference_in_changes_between_members_as_percent_of_their_mean_size": 8.0}, "LDA against r²SCAN+rVV10": {"on_each_member's_sign": {"agree": 3, "disagree": 0}, "on_each_pair's_order": {"agree": 3, "disagree": 0}, "mean_difference": -1.2, "mean_absolute_difference_as_percent_of_the_mean_size": 4.1, "mean_absolute_difference_in_changes_between_members_as_percent_of_their_mean_size": 18.8}, "HSE06 against r²SCAN+rVV10": {"on_each_member's_sign": {"agree": 3, "disagree": 0}, "on_each_pair's_order": {"agree": 3, "disagree": 0}, "mean_difference": -21.2, "mean_absolute_difference_as_percent_of_the_mean_size": 72.1, "mean_absolute_difference_in_changes_between_members_as_percent_of_their_mean_size": 23.2}}}, {"quantity": "the tetragonal (P4₂/nmc) phase's energy over that of the polar phase in the film's named orientation, in meV per formula unit", "methods_and_checks": ["DFT, from structures that the learned potential PET-MAD proposed. Each semilocal functional has its own relaxations, and any other method is a single point on those of r²SCAN+rVV10. A film is a bulk cell, strained from its own composition's stress-free polar phase. This phase takes its lowest orientation on that plane in r²SCAN+rVV10, while the polar one that it's set against isn't turned. The other methods mostly keep that orientation, which needn't be their lowest. The nearest checks against measurements follow, for r²SCAN+rVV10. The tetragonal phase's energy over the monoclinic's at 0 K, against the heats of that change in hot HfO2 and ZrO2: 28% too high on 2 values (mark 30%); the change is 98% off. This missed our marks. Whether the dopants with which one lab found a high remanent polarisation (Y, La, Sr, Ba, Nd, Sm and Er) favour polar over monoclinic HfO2, at 6.25%, more than those with a low one (Al, Ga, In, Mg, Co and Ni): 42 of 42 pairs go the right way. This met our marks. The order within either group wasn't tested. Which way HfO2's phases move with more Y, Sr, Ba, Mg or Ce, against experiment: 5 of 6 go the right way. This met our marks. The wrong one is Mg's."], "members": [{"member": "Hf0.5Zr0.5O2", "r²SCAN+rVV10": -2.1, "r²SCAN": 3.6, "PBEsol": -2.3, "LDA": -19.3, "HSE06": -3.1}, {"member": "HfO2", "note": "Its own record lists a doubt. Of the Hf and Zr that could have eight bonds in the tetragonal cell, fewer keep them in r²SCAN (57%) than in r²SCAN+rVV10 (100%). So that cell has distorted there, and part of the difference between the functionals is one of structure.", "r²SCAN+rVV10": 24.2, "PBEsol": 21.8, "LDA": 10.3, "HSE06": 14.5}, {"member": "ZrO2", "r²SCAN+rVV10": -27.4, "r²SCAN": -20.6, "PBEsol": -26.4, "LDA": -48.4, "HSE06": -20.6}]}, {"quantity": "the best-oriented polar phase's energy over that of the polar phase in the film's named orientation, in meV per formula unit", "methods_and_checks": ["DFT, from structures that the learned potential PET-MAD proposed. Each semilocal functional has its own relaxations, and any other method is a single point on those of r²SCAN+rVV10. A film is a bulk cell, strained from its own composition's stress-free polar phase. This phase takes its lowest orientation on that plane in r²SCAN+rVV10, while the polar one that it's set against isn't turned. The other methods mostly keep that orientation, which needn't be their lowest. The nearest checks against measurements follow, for r²SCAN+rVV10. The tetragonal phase's energy over the monoclinic's at 0 K, against the heats of that change in hot HfO2 and ZrO2: 28% too high on 2 values (mark 30%); the change is 98% off. This missed our marks. Whether the dopants with which one lab found a high remanent polarisation (Y, La, Sr, Ba, Nd, Sm and Er) favour polar over monoclinic HfO2, at 6.25%, more than those with a low one (Al, Ga, In, Mg, Co and Ni): 42 of 42 pairs go the right way. This met our marks. The order within either group wasn't tested. Which way HfO2's phases move with more Y, Sr, Ba, Mg or Ce, against experiment: 5 of 6 go the right way. This met our marks. The wrong one is Mg's."], "members": [{"member": "Hf0.5Zr0.5O2", "r²SCAN+rVV10": -63.2, "r²SCAN": -60.9, "PBEsol": -59.9, "LDA": -63.0, "HSE06": -64.7}, {"member": "HfO2", "r²SCAN+rVV10": -64.5, "r²SCAN": -62.5, "PBEsol": -61.2, "LDA": -64.2, "HSE06": -72.5}, {"member": "ZrO2", "r²SCAN+rVV10": -61.6, "r²SCAN": -59.2, "PBEsol": -58.6, "LDA": -61.8, "HSE06": -56.8}], "agreement": {"margin": 2.0, "all methods": {"on_each_member's_sign": {"agree": 3, "disagree": 0}, "on_each_pair's_order": {"agree": 1, "disagree": 0, "too_close_to_tell": 2}}, "r²SCAN against r²SCAN+rVV10": {"on_each_member's_sign": {"agree": 3, "disagree": 0}, "on_each_pair's_order": {"agree": 1, "disagree": 0, "too_close_to_tell": 2}, "mean_difference": 2.23, "mean_absolute_difference_as_percent_of_the_mean_size": 3.5, "mean_absolute_difference_in_changes_between_members_as_percent_of_their_mean_size": null}, "PBEsol against r²SCAN+rVV10": {"on_each_member's_sign": {"agree": 3, "disagree": 0}, "on_each_pair's_order": {"agree": 1, "disagree": 0, "too_close_to_tell": 2}, "mean_difference": 3.2, "mean_absolute_difference_as_percent_of_the_mean_size": 5.1, "mean_absolute_difference_in_changes_between_members_as_percent_of_their_mean_size": null}, "LDA against r²SCAN+rVV10": {"on_each_member's_sign": {"agree": 3, "disagree": 0}, "on_each_pair's_order": {"agree": 1, "disagree": 0, "too_close_to_tell": 2}, "mean_difference": 0.1, "mean_absolute_difference_as_percent_of_the_mean_size": 0.4, "mean_absolute_difference_in_changes_between_members_as_percent_of_their_mean_size": null}, "HSE06 against r²SCAN+rVV10": {"on_each_member's_sign": {"agree": 3, "disagree": 0}, "on_each_pair's_order": {"agree": 1, "disagree": 0, "too_close_to_tell": 2}, "mean_difference": -1.57, "mean_absolute_difference_as_percent_of_the_mean_size": 7.6, "mean_absolute_difference_in_changes_between_members_as_percent_of_their_mean_size": null}}}, {"quantity": "the polar phase's gap, in eV", "methods_and_checks": ["DFT, from structures that the learned potential PET-MAD proposed. Each semilocal functional has its own relaxations, and any other method is a single point on those of r²SCAN+rVV10. A film is a bulk cell, strained from its own composition's stress-free polar phase. The gap counts a defect's level. The nearest checks against measurements follow. The HSE06 gap, against a film of Hf0.5Zr0.5O2: 6% too high on 1 value (mark 10%). This met our marks."], "members": [{"member": "Hf0.5Zr0.5O2", "r²SCAN+rVV10": 3.86, "r²SCAN": 3.94, "PBEsol": 3.45, "LDA": 3.42, "HSE06": 5.01}, {"member": "HfO2", "r²SCAN+rVV10": 3.82, "r²SCAN": 3.91, "PBEsol": 3.43, "LDA": 3.37, "HSE06": 4.98}, {"member": "ZrO2", "r²SCAN+rVV10": 3.75, "r²SCAN": 3.82, "PBEsol": 3.35, "LDA": 3.33, "HSE06": 4.88}], "agreement": {"margin": 0.03, "all methods": {"on_each_member's_sign": {"agree": 3, "disagree": 0}, "on_each_pair's_order": {"agree": 2, "disagree": 0, "too_close_to_tell": 1}}, "r²SCAN against r²SCAN+rVV10": {"on_each_member's_sign": {"agree": 3, "disagree": 0}, "on_each_pair's_order": {"agree": 2, "disagree": 0, "too_close_to_tell": 1}, "mean_difference": 0.08, "mean_absolute_difference_as_percent_of_the_mean_size": 2.1, "mean_absolute_difference_in_changes_between_members_as_percent_of_their_mean_size": 18.2}, "PBEsol against r²SCAN+rVV10": {"on_each_member's_sign": {"agree": 3, "disagree": 0}, "on_each_pair's_order": {"agree": 2, "disagree": 0, "too_close_to_tell": 1}, "mean_difference": -0.4, "mean_absolute_difference_as_percent_of_the_mean_size": 10.5, "mean_absolute_difference_in_changes_between_members_as_percent_of_their_mean_size": 18.2}, "LDA against r²SCAN+rVV10": {"on_each_member's_sign": {"agree": 3, "disagree": 0}, "on_each_pair's_order": {"agree": 3, "disagree": 0}, "mean_difference": -0.437, "mean_absolute_difference_as_percent_of_the_mean_size": 11.5, "mean_absolute_difference_in_changes_between_members_as_percent_of_their_mean_size": 27.3}, "HSE06 against r²SCAN+rVV10": {"on_each_member's_sign": {"agree": 3, "disagree": 0}, "on_each_pair's_order": {"agree": 2, "disagree": 0, "too_close_to_tell": 1}, "mean_difference": 1.15, "mean_absolute_difference_as_percent_of_the_mean_size": 30.1, "mean_absolute_difference_in_changes_between_members_as_percent_of_their_mean_size": 27.3}}}, {"quantity": "the barrier to uniform reversal by the tetragonal structure, in meV per formula unit", "methods_and_checks": ["DFT, from structures that the learned potential PET-MAD proposed. Each semilocal functional has its own relaxations, and any other method is a single point on those of r²SCAN+rVV10. A film is a bulk cell, strained from its own composition's stress-free polar phase. A barrier is its top over the starting state, so it leaves out the larger climb from any lower structure on the way. Barriers have no measured values. The nearest checks against measurements follow, for r²SCAN+rVV10. The steepest slope of a uniform reversal's energy against its polarisation, on the route where it's least, against the coercive fields along c of (111) HfO2 films with Ce, Y or Zr: 7.7 times as large on 5 values (mark 50%). This missed our marks. Films switch by nuclei and moving walls."], "members": [{"member": "Hf0.5Zr0.5O2", "r²SCAN+rVV10": 48.5, "r²SCAN": 49.4, "PBEsol": 44.3, "LDA": 38.4, "HSE06": 43.8}, {"member": "HfO2", "note": "Its own record lists a doubt. In LDA the band by the tetragonal structure settled on another way than in r²SCAN+rVV10, so its top (85.3 meV per formula unit) isn't counted as this route's barrier.", "r²SCAN+rVV10": 68.1, "r²SCAN": 69.2, "PBEsol": 62.1, "HSE06": 60.3}, {"member": "ZrO2", "r²SCAN+rVV10": 32.3, "r²SCAN": 32.7, "PBEsol": 29.4, "LDA": 22.9, "HSE06": 29.4}], "agreement": {"margin": 2.0, "all methods": {"on_each_member's_sign": {"agree": 3, "disagree": 0}, "on_each_pair's_order": {"agree": 3, "disagree": 0}}, "r²SCAN against r²SCAN+rVV10": {"on_each_member's_sign": {"agree": 3, "disagree": 0}, "on_each_pair's_order": {"agree": 3, "disagree": 0}, "mean_difference": 0.8, "mean_absolute_difference_as_percent_of_the_mean_size": 1.6, "mean_absolute_difference_in_changes_between_members_as_percent_of_their_mean_size": 2.0}, "PBEsol against r²SCAN+rVV10": {"on_each_member's_sign": {"agree": 3, "disagree": 0}, "on_each_pair's_order": {"agree": 3, "disagree": 0}, "mean_difference": -4.37, "mean_absolute_difference_as_percent_of_the_mean_size": 8.8, "mean_absolute_difference_in_changes_between_members_as_percent_of_their_mean_size": 8.7}, "HSE06 against r²SCAN+rVV10": {"on_each_member's_sign": {"agree": 3, "disagree": 0}, "on_each_pair's_order": {"agree": 3, "disagree": 0}, "mean_difference": -5.13, "mean_absolute_difference_as_percent_of_the_mean_size": 10.3, "mean_absolute_difference_in_changes_between_members_as_percent_of_their_mean_size": 13.7}, "LDA against r²SCAN+rVV10": {"on_each_member's_sign": {"agree": 2, "disagree": 0}, "on_each_pair's_order": {"agree": 1, "disagree": 0}, "mean_difference": -9.75, "mean_absolute_difference_as_percent_of_the_mean_size": 24.1, "mean_absolute_difference_in_changes_between_members_as_percent_of_their_mean_size": 4.3}}}, {"quantity": "the barrier to uniform reversal across the cation planes, in meV per formula unit", "methods_and_checks": ["DFT, from structures that the learned potential PET-MAD proposed. Each semilocal functional has its own relaxations, and any other method is a single point on those of r²SCAN+rVV10. A film is a bulk cell, strained from its own composition's stress-free polar phase. A barrier is its top over the starting state, so it leaves out the larger climb from any lower structure on the way. Barriers have no measured values. The nearest checks against measurements follow, for r²SCAN+rVV10. The steepest slope of a uniform reversal's energy against its polarisation, on the route where it's least, against the coercive fields along c of (111) HfO2 films with Ce, Y or Zr: 7.7 times as large on 5 values (mark 50%). This missed our marks. Films switch by nuclei and moving walls."], "members": [{"member": "Hf0.5Zr0.5O2", "r²SCAN+rVV10": 108.0, "r²SCAN": 116.3, "PBEsol": 105.5, "LDA": 104.4, "HSE06": 126.2}, {"member": "HfO2", "r²SCAN+rVV10": 124.9, "r²SCAN": 132.8, "PBEsol": 121.6, "LDA": 121.6, "HSE06": 138.9}, {"member": "ZrO2", "r²SCAN+rVV10": 98.8, "r²SCAN": 104.7, "PBEsol": 98.5, "LDA": 99.9, "HSE06": 122.3}], "agreement": {"margin": 2.0, "all methods": {"on_each_member's_sign": {"agree": 3, "disagree": 0}, "on_each_pair's_order": {"agree": 3, "disagree": 0}}, "r²SCAN against r²SCAN+rVV10": {"on_each_member's_sign": {"agree": 3, "disagree": 0}, "on_each_pair's_order": {"agree": 3, "disagree": 0}, "mean_difference": 7.37, "mean_absolute_difference_as_percent_of_the_mean_size": 6.7, "mean_absolute_difference_in_changes_between_members_as_percent_of_their_mean_size": 9.2}, "PBEsol against r²SCAN+rVV10": {"on_each_member's_sign": {"agree": 3, "disagree": 0}, "on_each_pair's_order": {"agree": 3, "disagree": 0}, "mean_difference": -2.03, "mean_absolute_difference_as_percent_of_the_mean_size": 1.8, "mean_absolute_difference_in_changes_between_members_as_percent_of_their_mean_size": 11.5}, "LDA against r²SCAN+rVV10": {"on_each_member's_sign": {"agree": 3, "disagree": 0}, "on_each_pair's_order": {"agree": 3, "disagree": 0}, "mean_difference": -1.93, "mean_absolute_difference_as_percent_of_the_mean_size": 2.4, "mean_absolute_difference_in_changes_between_members_as_percent_of_their_mean_size": 18.0}, "HSE06 against r²SCAN+rVV10": {"on_each_member's_sign": {"agree": 3, "disagree": 0}, "on_each_pair's_order": {"agree": 3, "disagree": 0}, "mean_difference": 18.6, "mean_absolute_difference_as_percent_of_the_mean_size": 16.8, "mean_absolute_difference_in_changes_between_members_as_percent_of_their_mean_size": 36.4}}}, {"quantity": "the barrier on the lowest free path found, in meV per formula unit", "methods_and_checks": ["DFT, from structures that the learned potential PET-MAD proposed. Each semilocal functional has its own relaxations, and any other method is a single point on those of r²SCAN+rVV10. A film is a bulk cell, strained from its own composition's stress-free polar phase. A barrier is its top over the starting state, so it leaves out the larger climb from any lower structure on the way. On a free path the rows of atoms needn't reverse in step, so its barrier depends on the cell's size. The main method is r²SCAN+rVV10. The other methods have only the saddle that is highest in the main one. Barriers have no measured values. The nearest checks against measurements follow, for r²SCAN+rVV10. The steepest slope of a uniform reversal's energy against its polarisation, on the route where it's least, against the coercive fields along c of (111) HfO2 films with Ce, Y or Zr: 7.7 times as large on 5 values (mark 50%). This missed our marks. Films switch by nuclei and moving walls."], "members": [{"member": "Hf0.5Zr0.5O2", "note": "Its own record lists a doubt. In PET-MAD the free path passes through a structure 44 meV per formula unit below both polar states. The barrier that is given counts from the start, and the climb out of that structure is larger.", "r²SCAN+rVV10": 26.2, "r²SCAN": 25.9, "PBEsol": 24.4, "LDA": 26.2, "HSE06": 27.5}, {"member": "HfO2", "note": "Its own record lists a doubt. In PET-MAD the free path passes through a structure 55 meV per formula unit below both polar states. The barrier that is given counts from the start, and the climb out of that structure is larger.", "r²SCAN+rVV10": 26.3, "r²SCAN": 25.4, "PBEsol": 24.2, "LDA": 27.6, "HSE06": 27.4}, {"member": "ZrO2", "note": "Its own record lists a doubt. In PET-MAD the free path passes through a structure 38 meV per formula unit below both polar states. The barrier that is given counts from the start, and the climb out of that structure is larger.", "r²SCAN+rVV10": 22.5, "r²SCAN": 22.2, "PBEsol": 21.3, "HSE06": 25.6}]}, {"quantity": "the polarisation that reverses by the tetragonal structure, in μC/cm²", "methods_and_checks": ["DFT, from structures that the learned potential PET-MAD proposed. Each semilocal functional has its own relaxations, and any other method is a single point on those of r²SCAN+rVV10. A film is a bulk cell, strained from its own composition's stress-free polar phase. The nearest checks against measurements follow, for r²SCAN+rVV10. The polarisation by the tetragonal route, against spontaneous ones inferred from Y-doped HfO2 films: 12% off on 3 values (mark 20%). This met our marks. That polarisation, against √3 times the remanent one of (111) HfO2 films with Ce, Y or Zr: 2.1 times as large on 5 values (mark 20%); the changes are 46% off; 2 of 2 go the right way. This missed our marks. A remanent value counts only the part of a film that is polar and switches."], "members": [{"member": "Hf0.5Zr0.5O2", "r²SCAN+rVV10": 58.9, "r²SCAN": 57.7, "PBEsol": 59.2, "LDA": 59.8}, {"member": "HfO2", "r²SCAN+rVV10": 59.0, "r²SCAN": 57.7, "PBEsol": 59.2, "LDA": 60.5}, {"member": "ZrO2", "r²SCAN+rVV10": 58.9, "r²SCAN": 57.8, "PBEsol": 59.2, "LDA": 59.3}], "agreement": {"margin": 0.3, "all methods": {"on_each_member's_sign": {"agree": 3, "disagree": 0}, "on_each_pair's_order": {"agree": 0, "disagree": 0, "too_close_to_tell": 3}}, "r²SCAN against r²SCAN+rVV10": {"on_each_member's_sign": {"agree": 3, "disagree": 0}, "on_each_pair's_order": {"agree": 0, "disagree": 0, "too_close_to_tell": 3}, "mean_difference": -1.2, "mean_absolute_difference_as_percent_of_the_mean_size": 2.0, "mean_absolute_difference_in_changes_between_members_as_percent_of_their_mean_size": null}, "PBEsol against r²SCAN+rVV10": {"on_each_member's_sign": {"agree": 3, "disagree": 0}, "on_each_pair's_order": {"agree": 0, "disagree": 0, "too_close_to_tell": 3}, "mean_difference": 0.267, "mean_absolute_difference_as_percent_of_the_mean_size": 0.5, "mean_absolute_difference_in_changes_between_members_as_percent_of_their_mean_size": null}, "LDA against r²SCAN+rVV10": {"on_each_member's_sign": {"agree": 3, "disagree": 0}, "on_each_pair's_order": {"agree": 0, "disagree": 0, "too_close_to_tell": 3}, "mean_difference": 0.933, "mean_absolute_difference_as_percent_of_the_mean_size": 1.6, "mean_absolute_difference_in_changes_between_members_as_percent_of_their_mean_size": null}}}, {"quantity": "the polarisation that reverses across the cation planes, in μC/cm²", "methods_and_checks": ["DFT, from structures that the learned potential PET-MAD proposed. Each semilocal functional has its own relaxations, and any other method is a single point on those of r²SCAN+rVV10. A film is a bulk cell, strained from its own composition's stress-free polar phase. The nearest checks against measurements follow, for r²SCAN+rVV10. The polarisation by the tetragonal route, against spontaneous ones inferred from Y-doped HfO2 films: 12% off on 3 values (mark 20%). This met our marks. That polarisation, against √3 times the remanent one of (111) HfO2 films with Ce, Y or Zr: 2.1 times as large on 5 values (mark 20%); the changes are 46% off; 2 of 2 go the right way. This missed our marks. A remanent value counts only the part of a film that is polar and switches."], "members": [{"member": "Hf0.5Zr0.5O2", "r²SCAN+rVV10": 65.4, "r²SCAN": 65.9, "PBEsol": 65.5, "LDA": 66.9}, {"member": "HfO2", "r²SCAN+rVV10": 66.2, "r²SCAN": 66.9, "PBEsol": 66.2, "LDA": 67.1}, {"member": "ZrO2", "r²SCAN+rVV10": 64.4, "r²SCAN": 65.0, "PBEsol": 64.8, "LDA": 66.6}], "agreement": {"margin": 0.3, "all methods": {"on_each_member's_sign": {"agree": 3, "disagree": 0}, "on_each_pair's_order": {"agree": 1, "disagree": 0, "too_close_to_tell": 2}}, "r²SCAN against r²SCAN+rVV10": {"on_each_member's_sign": {"agree": 3, "disagree": 0}, "on_each_pair's_order": {"agree": 3, "disagree": 0}, "mean_difference": 0.6, "mean_absolute_difference_as_percent_of_the_mean_size": 0.9, "mean_absolute_difference_in_changes_between_members_as_percent_of_their_mean_size": 11.1}, "PBEsol against r²SCAN+rVV10": {"on_each_member's_sign": {"agree": 3, "disagree": 0}, "on_each_pair's_order": {"agree": 3, "disagree": 0}, "mean_difference": 0.167, "mean_absolute_difference_as_percent_of_the_mean_size": 0.3, "mean_absolute_difference_in_changes_between_members_as_percent_of_their_mean_size": 22.2}, "LDA against r²SCAN+rVV10": {"on_each_member's_sign": {"agree": 3, "disagree": 0}, "on_each_pair's_order": {"agree": 1, "disagree": 0, "too_close_to_tell": 2}, "mean_difference": 1.53, "mean_absolute_difference_as_percent_of_the_mean_size": 2.3, "mean_absolute_difference_in_changes_between_members_as_percent_of_their_mean_size": 72.2}}}]}